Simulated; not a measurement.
{"material": "amorphous Mg₀.₇Al₀.₃O₁.₁₅ on monolayer MoS₂", "family": "amorphous insulators on monolayer channels", "design": {"channel": "MoS2", "host": "Mg", "guest": "Al", "share": 0.3, "nitrogen": 0}, "what": "one periodic stack of amorphous Mg₀.₇Al₀.₃O₁.₁₅ and monolayer MoS₂, with two interfaces", "formula": "Al20Mg46Mo12H8O80S24", "method": "A stack is periodic, with one perfect trigonal prismatic sheet of 12 formula units between the two faces of a film of the insulator. The film was melted and quenched alone by the learned potential PET-MAD, with every mass set to 25 u, and four hydrogens on each face, which extra anions balance (two H₂O in an oxide). Restraints kept it within 21 Å, the anions apart, and each hydrogen on an anion near its face. That potential, with D3's dispersion, laid the sheet on the film and set the stack's height. Then r²SCAN+rVV10 relaxed its atoms for up to about eight steps at Γ, and r²SCAN at one other k-point lined up the sheet and the film's middle by the potentials at their atoms. The insulator's edges are medians over 6 cells of the glass alone, which PET-MAD quenched and r²SCAN relaxed. They are from PBE0 with 1/ε∞ of exact exchange, in one snapshot of PET-MAD's zero-point and 300 K vibrations. The sheet is cut from the 2H crystal, as r²SCAN+rVV10 relaxes that. Its edges are the free sheet's in HSE06, each moved as spin–orbit coupling moves r²SCAN's. The code is our DFT code, but for the crystal, the spin–orbit shifts and the glass's ε∞, which are VASP's.", "check_against_measurements": {"summary": "This method failed its check, against 20 barriers for holes by photoemission on MoS₂ and WS₂ of one or more layers. A change of insulator was 1.31 eV off (root mean square), where 0.5 was allowed and predicting no change gives 1.28. The values were 1.0 eV off, and the worst, one each of TiO₂ and ZnO, 2.5 eV. Three changes of channel on silica were 0.95 eV off, against 0.57. Six conduction edges by internal photoemission were from 0.4 eV too low to 1.4 eV too high. These figures are from before hydrogen was tethered to the anions in the melt. The channel's gap, which the barrier for electrons subtracts, is unchecked, as are the density, the permittivity and the bonds.", "properties": {}}, "caveats": ["The barriers rest on the dipoles of the film's faces, which the potential and the assumed amount of hydrogen set, and the standard errors leave that out. The potential feels no long-range field, and nothing keeps a film unpolarised. So a stack's barriers are for the film's middle, between faces whose own can differ by 2 eV. An insulator that is grown on a sheet may meet it quite differently, and its screening of the sheet's gap isn't included.", "A stack has a gap if r²SCAN gives it over 0.3 eV at its one k-point. The others are averaged in, and the mean is unsound if they are the majority.", "By our own rule, a cell is partly crystallised if its cations' strongest Bragg peak is over half a perfect crystal's. Glassy ones have 0.15 to 0.4 of it, and some lie between.", "The hybrid's gaps of these glasses can miss those of real films by about 2 eV either way. Silica's is 9.9 eV against a measured 8.9 (Afanas'ev and Stesmans, 2000).", "The quick quench leaves defects in some films, such as molecules of water, or silicon with under four anions."], "this_stack": {"electron_barrier_ev": 3.111, "hole_barrier_ev": 0.945, "r2scan_gap_at_one_k_point_ev": 1.424}, "mean_of_all_stacks": {"electron_barrier_ev": 3.014, "hole_barrier_ev": 1.044, "percent_with_a_gap": 100.0}, "partly_crystallised": false, "strongest_bragg_peak_of_the_cations": 0.134, "closest_pair_across_without_hydrogen": {"atoms": "S–O", "angstrom": 2.9}, "hydrogens_on_no_anion": 0, "oxygens_with_two_or_more_hydrogens": 0, "quench_ps": 15.6, "structure_from_learned_potential": {"lattice_angstrom": [[11.0, 0.0, 0.0], [-5.5, 9.526, 0.0], [0.0, 0.0, 25.142]], "sites_fractional": [["Mo", 0.1787, 0.6701, 0.0591], ["S", 0.8456, 0.3354, 0.9983], ["S", 0.8436, 0.3371, 0.1224], ["Mo", 0.3453, 0.0026, 0.0602], ["S", 0.0109, 0.6704, 0.9974], ["S", 0.0097, 0.6709, 0.1192], ["Mo", 0.1808, 0.1695, 0.0615], ["S", 0.8448, 0.8379, 0.9981], ["S", 0.8448, 0.8353, 0.1225], ["Mo", 0.345, 0.503, 0.0605], ["S", 0.0141, 0.1725, 0.0021], ["S", 0.0139, 0.1714, 0.1231], ["Mo", 0.5116, 0.8364, 0.0596], ["S", 0.1779, 0.5016, 0.9983], ["S", 0.1794, 0.506, 0.122], ["Mo", 0.5125, 0.336, 0.0601], ["S", 0.1786, 0.0035, 0.9988], ["S", 0.1784, 0.0013, 0.1224], ["Mo", 0.6792, 0.67, 0.0598], ["S", 0.3448, 0.3354, 0.9992], ["S", 0.347, 0.3374, 0.1226], ["Mo", 0.8446, 0.0017, 0.0612], ["S", 0.5115, 0.6692, 0.9982], ["S", 0.5125, 0.6708, 0.1217], ["Mo", 0.6784, 0.1695, 0.06], ["S", 0.3457, 0.8375, 0.9977], ["S", 0.345, 0.8362, 0.1215], ["Mo", 0.8435, 0.5018, 0.0591], ["S", 0.5113, 0.1686, 0.9982], ["S", 0.5119, 0.1692, 0.1222], ["Mo", 0.0106, 0.8377, 0.0595], ["S", 0.6776, 0.5027, 0.9976], ["S", 0.6795, 0.5034, 0.1212], ["Mo", 0.0118, 0.339, 0.0615], ["S", 0.6803, 0.0032, 0.9983], ["S", 0.6773, 0.0023, 0.1217], ["O", 0.8724, 0.4001, 0.2848], ["Mg", 0.0121, 0.7185, 0.4857], ["O", 0.4126, 0.4197, 0.3269], ["O", 0.7988, 0.8229, 0.5918], ["Mg", 0.2248, 0.9946, 0.4353], ["O", 0.3061, 0.2478, 0.5098], ["O", 0.3571, 0.3105, 0.7968], ["Al", 0.9385, 0.5771, 0.2691], ["Mg", 0.2852, 0.0579, 0.5394], ["O", 0.7161, 0.1077, 0.4568], ["Mg", 0.3607, 0.4136, 0.5527], ["Mg", 0.5304, 0.3921, 0.632], ["Mg", 0.4455, 0.2592, 0.4564], ["Al", 0.9357, 0.213, 0.6821], ["Al", 0.2133, 0.5646, 0.7536], ["Mg", 0.0876, 0.1608, 0.3753], ["O", 0.2472, 0.8341, 0.6884], ["Al", 0.0861, 0.0554, 0.8661], ["Mg", 0.4386, 0.5174, 0.6925], ["O", 0.8528, 0.2068, 0.7414], ["Al", 0.7487, 0.8534, 0.3858], ["Mg", 0.9776, 0.9407, 0.5508], ["O", 0.2838, 0.0921, 0.7079], ["O", 0.0974, 0.9311, 0.4962], ["O", 0.625, 0.3201, 0.4964], ["Mg", 0.5427, 0.0228, 0.4968], ["O", 0.2531, 0.1549, 0.8908], ["O", 0.1556, 0.6021, 0.3384], ["O", 0.0085, 0.7384, 0.3095], ["O", 0.4469, 0.2053, 0.597], ["O", 0.5512, 0.6188, 0.7575], ["Mg", 0.6495, 0.0954, 0.7389], ["O", 0.7086, 0.8176, 0.4531], ["O", 0.0427, 0.8091, 0.7619], ["O", 0.7601, 0.7097, 0.3602], ["O", 0.1648, 0.8081, 0.4118], ["Mg", 0.4408, 0.8548, 0.8106], ["Al", 0.7892, 0.351, 0.3485], ["Mg", 0.3617, 0.4555, 0.4002], ["O", 0.9953, 0.866, 0.8654], ["Mg", 0.4235, 0.8151, 0.689], ["Mg", 0.7778, 0.1987, 0.26], ["O", 0.2262, 0.428, 0.2461], ["O", 0.4349, 0.6786, 0.2788], ["O", 0.8299, 0.0741, 0.6377], ["O", 0.3098, 0.9197, 0.5822], ["Mg", 0.4882, 0.0576, 0.3021], ["O", 0.3298, 0.6599, 0.804], ["Al", 0.9526, 0.6267, 0.7421], ["Mg", 0.6286, 0.8541, 0.2736], ["Mg", 0.1698, 0.2238, 0.7598], ["Mg", 0.0973, 0.4787, 0.4047], ["O", 0.3053, 0.5934, 0.6927], ["O", 0.2926, 0.173, 0.3942], ["O", 0.1679, 0.6155, 0.5894], ["O", 0.561, 0.3098, 0.8654], ["O", 0.8242, 0.8328, 0.7243], ["Al", 0.3973, 0.5038, 0.2689], ["O", 0.1655, 0.3938, 0.7771], ["Mg", 0.9198, 0.4919, 0.6078], ["O", 0.6935, 0.4352, 0.3583], ["Mg", 0.7978, 0.316, 0.4717], ["Al", 0.6111, 0.2642, 0.5635], ["O", 0.6169, 0.6069, 0.6471], ["Mg", 0.136, 0.2542, 0.4918], ["O", 0.1921, 0.4185, 0.539], ["O", 0.7855, 0.5862, 0.2592], ["O", 0.8898, 0.6065, 0.6764], ["Mg", 0.5053, 0.1092, 0.8433], ["Mg", 0.1934, 0.4703, 0.63], ["Al", 0.3961, 0.3033, 0.8643], ["O", 0.5951, 0.0125, 0.2444], ["O", 0.1563, 0.3341, 0.4173], ["O", 0.0589, 0.0556, 0.7974], ["O", 0.9846, 0.3558, 0.6383], ["O", 0.4453, 0.8148, 0.5017], ["O", 0.5375, 0.4874, 0.4372], ["O", 0.0463, 0.5441, 0.7556], ["O", 0.964, 0.6808, 0.5678], ["O", 0.9602, 0.1092, 0.5257], ["O", 0.0939, 0.9846, 0.6159], ["Al", 0.6138, 0.717, 0.5968], ["O", 0.1164, 0.596, 0.4724], ["Mg", 0.8225, 0.0142, 0.4721], ["Mg", 0.9182, 0.9577, 0.6586], ["O", 0.5164, 0.7989, 0.6155], ["Mg", 0.2187, 0.5923, 0.2665], ["O", 0.16, 0.1603, 0.3046], ["Al", 0.667, 0.8003, 0.7605], ["O", 0.5837, 0.9919, 0.8579], ["O", 0.3407, 0.8767, 0.3254], ["O", 0.4594, 0.2138, 0.291], ["Mg", 0.6371, 0.0068, 0.6207], ["O", 0.9044, 0.1323, 0.2503], ["Al", 0.1637, 0.7677, 0.3452], ["O", 0.6828, 0.1729, 0.3302], ["Al", 0.8457, 0.7439, 0.2963], ["O", 0.5244, 0.3895, 0.7056], ["Mg", 0.5186, 0.6925, 0.474], ["O", 0.8452, 0.3621, 0.8456], ["O", 0.8223, 0.6004, 0.4571], ["O", 0.5436, 0.5949, 0.5416], ["O", 0.3285, 0.3834, 0.6301], ["O", 0.6264, 0.888, 0.3523], ["Al", 0.1, 0.5078, 0.5311], ["O", 0.3973, 0.0598, 0.4742], ["Mg", 0.7439, 0.0907, 0.3826], ["O", 0.891, 0.3556, 0.4012], ["Mg", 0.6001, 0.4206, 0.2883], ["Mg", 0.3879, 0.5156, 0.8086], ["Mg", 0.8887, 0.2093, 0.5728], ["Mg", 0.3778, 0.0354, 0.6468], ["O", 0.0688, 0.1707, 0.6909], ["Mg", 0.1274, 0.7974, 0.616], ["Al", 0.3315, 0.2264, 0.3265], ["O", 0.5182, 0.4841, 0.2306], ["O", 0.7694, 0.8555, 0.8191], ["Mg", 0.6732, 0.52, 0.5102], ["O", 0.5714, 0.885, 0.7486], ["O", 0.5363, 0.0341, 0.6753], ["Al", 0.7065, 0.5613, 0.4046], ["Mg", 0.75, 0.9832, 0.8651], ["O", 0.807, 0.8637, 0.2702], ["Mg", 0.9697, 0.3557, 0.789], ["Al", 0.9312, 0.877, 0.7884], ["O", 0.6628, 0.1359, 0.5635], ["Mg", 0.3557, 0.7763, 0.5705], ["Mg", 0.2935, 0.7534, 0.4501], ["Al", 0.7028, 0.3783, 0.8167], ["O", 0.8915, 0.031, 0.3932], ["Mg", 0.2161, 0.172, 0.6484], ["O", 0.9192, 0.3845, 0.5365], ["Al", 0.226, 0.9257, 0.7425], ["Mg", 0.1026, 0.2324, 0.2481], ["O", 0.6082, 0.2248, 0.7781], ["Mg", 0.4186, 0.7539, 0.3488], ["Mg", 0.8116, 0.6539, 0.6156], ["O", 0.9506, 0.0945, 0.8879], ["O", 0.4184, 0.4705, 0.881], ["O", 0.3746, 0.6411, 0.4135], ["O", 0.7906, 0.5377, 0.7802], ["O", 0.3483, 0.9702, 0.7954], ["Mg", 0.6881, 0.5702, 0.7212], ["O", 0.7051, 0.4393, 0.5907], ["Mg", 0.4451, 0.2316, 0.7492], ["O", 0.0841, 0.6208, 0.2274], ["H", 0.5868, 0.5512, 0.2067], ["H", 0.0915, 0.6636, 0.1932], ["H", 0.8754, 0.0312, 0.2563], ["H", 0.5582, 0.9918, 0.2087], ["H", 0.0488, 0.819, 0.8679], ["H", 0.9722, 0.1462, 0.9209], ["H", 0.4508, 0.5225, 0.9133], ["H", 0.8541, 0.3643, 0.8836]]}, "structure_after_r2scan": {"lattice_angstrom": [[11.0, 0.0, 0.0], [-5.5, 9.526, 0.0], [0.0, 0.0, 25.142]], "sites_fractional": [["Mo", 0.2179, 0.7132, 0.0608], ["S", 0.885, 0.3796, 0.9993], ["S", 0.8832, 0.3802, 0.1239], ["Mo", 0.3841, 0.046, 0.0618], ["S", 0.0505, 0.7135, 0.9985], ["S", 0.0502, 0.7151, 0.1213], ["Mo", 0.2189, 0.2125, 0.0619], ["S", 0.8835, 0.8806, 0.9991], ["S", 0.8844, 0.8798, 0.1239], ["Mo", 0.3836, 0.5455, 0.0615], ["S", 0.053, 0.2154, 0.0013], ["S", 0.0526, 0.2137, 0.1243], ["Mo", 0.5509, 0.8797, 0.061], ["S", 0.2173, 0.5456, 0.9992], ["S", 0.2189, 0.5486, 0.1237], ["Mo", 0.5508, 0.3796, 0.0618], ["S", 0.2183, 0.0463, 0.9997], ["S", 0.2171, 0.0452, 0.1241], ["Mo", 0.718, 0.7134, 0.0615], ["S", 0.3838, 0.3779, 0.9999], ["S", 0.3836, 0.3789, 0.1237], ["Mo", 0.8844, 0.0462, 0.062], ["S", 0.5505, 0.7122, 0.9992], ["S", 0.5509, 0.7132, 0.1236], ["Mo", 0.7176, 0.2131, 0.0613], ["S", 0.3846, 0.8804, 0.9989], ["S", 0.384, 0.8789, 0.1234], ["Mo", 0.8833, 0.5461, 0.0609], ["S", 0.5504, 0.2126, 0.9994], ["S", 0.5512, 0.213, 0.1241], ["Mo", 0.0504, 0.8811, 0.0609], ["S", 0.7164, 0.546, 0.999], ["S", 0.7183, 0.5469, 0.1234], ["Mo", 0.0516, 0.3815, 0.0625], ["S", 0.7184, 0.0464, 0.9992], ["S", 0.7177, 0.0464, 0.1231], ["O", 0.8503, 0.3704, 0.2857], ["Mg", 0.9908, 0.6964, 0.4918], ["O", 0.4061, 0.4064, 0.3254], ["O", 0.7899, 0.8116, 0.5905], ["Mg", 0.2164, 0.9796, 0.4357], ["O", 0.2906, 0.2335, 0.5086], ["O", 0.3459, 0.3017, 0.7979], ["Al", 0.9478, 0.5574, 0.2798], ["Mg", 0.2722, 0.0445, 0.5408], ["O", 0.7014, 0.088, 0.4578], ["Mg", 0.346, 0.4006, 0.5515], ["Mg", 0.518, 0.3827, 0.6319], ["Mg", 0.4321, 0.2461, 0.4564], ["Al", 0.925, 0.2027, 0.6814], ["Al", 0.2012, 0.5573, 0.7546], ["Mg", 0.0824, 0.1484, 0.3742], ["O", 0.234, 0.8232, 0.6902], ["Al", 0.0745, 0.0536, 0.8683], ["Mg", 0.4284, 0.5112, 0.6919], ["O", 0.8411, 0.1969, 0.7404], ["Al", 0.7495, 0.8422, 0.3859], ["Mg", 0.9699, 0.9317, 0.55], ["O", 0.2702, 0.0814, 0.7095], ["O", 0.0833, 0.9074, 0.4953], ["O", 0.6117, 0.3102, 0.4967], ["Mg", 0.5277, 0.0061, 0.4972], ["O", 0.2396, 0.1608, 0.8941], ["O", 0.0951, 0.5742, 0.3305], ["O", 0.014, 0.7502, 0.306], ["O", 0.4307, 0.1938, 0.5976], ["O", 0.543, 0.6118, 0.7571], ["Mg", 0.6385, 0.0873, 0.7389], ["O", 0.6986, 0.8023, 0.452], ["O", 0.0305, 0.8029, 0.7648], ["O", 0.7572, 0.6983, 0.3585], ["O", 0.1982, 0.8155, 0.4036], ["Mg", 0.4284, 0.8447, 0.8127], ["Al", 0.7644, 0.3237, 0.3486], ["Mg", 0.3498, 0.4444, 0.3976], ["O", 0.9942, 0.8665, 0.8705], ["Mg", 0.413, 0.8065, 0.6901], ["Mg", 0.7631, 0.1769, 0.2607], ["O", 0.2282, 0.4354, 0.245], ["O", 0.4436, 0.6721, 0.2795], ["O", 0.8192, 0.065, 0.6365], ["O", 0.3023, 0.9071, 0.5831], ["Mg", 0.4699, 0.0329, 0.2966], ["O", 0.3178, 0.6501, 0.8052], ["Al", 0.939, 0.6195, 0.7454], ["Mg", 0.6331, 0.8444, 0.2715], ["Mg", 0.1596, 0.2155, 0.7593], ["Mg", 0.0718, 0.4602, 0.4015], ["O", 0.2945, 0.5864, 0.6938], ["O", 0.2813, 0.158, 0.3924], ["O", 0.1611, 0.6034, 0.5871], ["O", 0.5493, 0.3012, 0.8676], ["O", 0.8172, 0.8356, 0.7249], ["Al", 0.3977, 0.4971, 0.2683], ["O", 0.1536, 0.3851, 0.7764], ["Mg", 0.9018, 0.4727, 0.6066], ["O", 0.6753, 0.4133, 0.3607], ["Mg", 0.7796, 0.2958, 0.4725], ["Al", 0.5942, 0.2505, 0.5635], ["O", 0.606, 0.5968, 0.6468], ["Mg", 0.1241, 0.2437, 0.4882], ["O", 0.1849, 0.4117, 0.5317], ["O", 0.7902, 0.5654, 0.2647], ["O", 0.8683, 0.5964, 0.6812], ["Mg", 0.4936, 0.0999, 0.8446], ["Mg", 0.183, 0.4637, 0.6316], ["Al", 0.3871, 0.3, 0.8652], ["O", 0.5873, 0.9946, 0.2415], ["O", 0.1442, 0.3247, 0.4133], ["O", 0.0455, 0.0528, 0.7998], ["O", 0.9747, 0.3463, 0.6379], ["O", 0.4342, 0.7975, 0.5004], ["O", 0.5258, 0.4823, 0.4363], ["O", 0.0346, 0.5379, 0.7576], ["O", 0.952, 0.663, 0.5713], ["O", 0.9511, 0.0981, 0.5246], ["O", 0.0885, 0.9775, 0.6141], ["Al", 0.6044, 0.7069, 0.5963], ["O", 0.0982, 0.5856, 0.4699], ["Mg", 0.8092, 0.9973, 0.4731], ["Mg", 0.9093, 0.9497, 0.6576], ["O", 0.5082, 0.7895, 0.6157], ["Mg", 0.2338, 0.6141, 0.2655], ["O", 0.1532, 0.1576, 0.3024], ["Al", 0.6579, 0.7931, 0.761], ["O", 0.5686, 0.9804, 0.8621], ["O", 0.3255, 0.831, 0.3078], ["O", 0.4467, 0.1949, 0.2884], ["Mg", 0.6253, 0.9979, 0.621], ["O", 0.8983, 0.1227, 0.2448], ["Al", 0.159, 0.7602, 0.3395], ["O", 0.6593, 0.1448, 0.3305], ["Al", 0.8449, 0.731, 0.2936], ["O", 0.5084, 0.3779, 0.7057], ["Mg", 0.5085, 0.6747, 0.4723], ["O", 0.832, 0.3446, 0.8464], ["O", 0.8091, 0.587, 0.4572], ["O", 0.532, 0.5827, 0.5415], ["O", 0.3155, 0.3768, 0.6292], ["O", 0.6345, 0.8822, 0.35], ["Al", 0.0894, 0.4969, 0.5288], ["O", 0.3868, 0.0508, 0.4765], ["Mg", 0.7424, 0.0828, 0.3837], ["O", 0.8679, 0.3251, 0.4004], ["Mg", 0.5973, 0.4045, 0.2871], ["Mg", 0.3788, 0.5081, 0.8077], ["Mg", 0.8787, 0.1971, 0.5718], ["Mg", 0.3646, 0.0241, 0.6478], ["O", 0.0586, 0.1612, 0.6902], ["Mg", 0.1196, 0.7832, 0.6166], ["Al", 0.3232, 0.2144, 0.3247], ["O", 0.5241, 0.482, 0.23], ["O", 0.7593, 0.8468, 0.8205], ["Mg", 0.6582, 0.5082, 0.5094], ["O", 0.5613, 0.8779, 0.7511], ["O", 0.5242, 0.024, 0.676], ["Al", 0.6951, 0.5491, 0.4037], ["Mg", 0.7402, 0.9802, 0.8634], ["O", 0.8031, 0.8433, 0.2619], ["Mg", 0.9572, 0.3458, 0.7876], ["Al", 0.921, 0.8752, 0.7881], ["O", 0.6492, 0.1248, 0.563], ["Mg", 0.3483, 0.7638, 0.5698], ["Mg", 0.2832, 0.734, 0.4488], ["Al", 0.6916, 0.3679, 0.8189], ["O", 0.8892, 0.0196, 0.3949], ["Mg", 0.2079, 0.1643, 0.648], ["O", 0.9089, 0.3717, 0.5351], ["Al", 0.214, 0.9159, 0.7442], ["Mg", 0.0968, 0.2412, 0.2501], ["O", 0.5975, 0.2155, 0.7799], ["Mg", 0.4339, 0.7544, 0.3485], ["Mg", 0.7996, 0.6417, 0.6173], ["O", 0.9354, 0.0861, 0.8916], ["O", 0.4177, 0.472, 0.8811], ["O", 0.3618, 0.6298, 0.4085], ["O", 0.7775, 0.5285, 0.7841], ["O", 0.3362, 0.9606, 0.7972], ["Mg", 0.6757, 0.5547, 0.7219], ["O", 0.6924, 0.4237, 0.592], ["Mg", 0.4334, 0.2217, 0.75], ["O", 0.0725, 0.6009, 0.2265], ["H", 0.608, 0.561, 0.2161], ["H", 0.0748, 0.6677, 0.2012], ["H", 0.8776, 0.0241, 0.2489], ["H", 0.5495, 0.97, 0.2061], ["H", 0.0563, 0.8289, 0.8673], ["H", 0.9627, 0.1533, 0.9201], ["H", 0.4925, 0.5371, 0.9035], ["H", 0.8712, 0.3887, 0.88]]}, "definitions": "The barrier for holes is the channel's valence edge less the insulator's, and that for electrons is the insulator's conduction edge less the channel's. By our own rule, the glass's valence edge passes over one filled level for every 20 anions, which in oxides usually puts it 0.2 to 0.7 eV under the highest, and with nitrogen can put it further. Its conduction edge passes over up to as many empty levels that are spread over fewer than ten atoms.", "run_times": ["r²SCAN and HSE06 on the channel in our DFT code, 2 runs (3 to 12 atoms): 8 to 30 s each on 16 vCPUs (AMD EPYC, Intel Xeon).", "melt, quench and vibrations of the glass with PET-MAD, 6 runs (129 atoms): 3,215 to 3,412 s each on 4 vCPUs (AMD EPYC).", "r²SCAN relaxation of the glass in our DFT code, 6 runs (129 atoms): 93 to 545 s each on 16 vCPUs (AMD EPYC, Intel Xeon).", "levels of the glass in our DFT code, once with HSE06 and twice with dielectric-dependent PBE0, 6 runs (129 atoms): 276 to 616 s each on 16 vCPUs (AMD EPYC, Intel Xeon).", "melt and quench of the film with PET-MAD, 16 runs (154 atoms): 995 to 3,412 s each on 4 vCPUs (AMD EPYC, Intel Xeon).", "relaxation of the sheet on the film with PET-MAD and D3, 16 runs (190 atoms): 307 to 845 s each on 4 vCPUs (AMD EPYC, Intel Xeon).", "r²SCAN+rVV10 relaxation of the stack in our DFT code, 16 runs (190 atoms): 71 to 178 s each on 16 vCPUs (AMD EPYC, Intel Xeon)."]}